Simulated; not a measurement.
{"formula": "LaH2I3", "space_group": "C2/m", "property": "Bader charges", "method": {"name": "r²SCAN+rVV10, with Bader's analysis of the density", "program": "our DFT code", "known_error": "In our tests on over 100 crystals, our DFT code's and VASP's mean charges of an element differed by 0.01 e in the median, and by about 0.3 e at most, in perchlorates, where our DFT code's match a calculation with all the electrons."}, "notes": ["A Bader charge is not an oxidation state: in a salt it's usually smaller, and in an alloy it also counts how the atoms share the space.", "Our own script averages the atoms' charges, and gives any maximum of the density on a bond between two like atoms of a non-metal or metalloid to those atoms.", "The values leave out spin–orbit coupling.", "The remaining notes are on the crystal's structure and ground state.", "The gap of a halide in r²SCAN+rVV10 is typically 25 to 35% too narrow, by our tests.", "With spin–orbit coupling a gap in r²SCAN+rVV10 is usually too narrow, so it needn't be nearer the real one than the gap without."], "structure": {"cell": {"a": 13.587, "b": 8.382, "c": 8.28, "beta": 111.34}, "sites": [["La", "2a", 0, 0, 0], ["La", "2c", 0, 0, 0.5], ["H", "4i", 0.3365, 0, 0.3347], ["H", "4i", 0.3759, 0, 0.2914], ["I", "4i", 0.1922, 0, 0.8649], ["I", "8j", 0.0947, 0.2512, 0.3058]], "relaxed_in": "r²SCAN+rVV10", "starting_structure": "a calculated one from the Alexandria database"}, "values": {"mean_charges_e": {"La": 1.89, "H": -0.01, "I": -0.62}, "mean_basin_volumes_Å3": {"La": 23.5, "H": 10.8, "I": 55.4}}, "ground_state": {"method": "r²SCAN+rVV10", "program": "our DFT code", "energy_above_hull_meV_per_atom": 93, "magnetic_order": "none"}, "notes_on_the_results": {"notes": ["The basins leave out 4% of the cell, where the density is under 0.001 electrons per bohr³.", "The remaining notes are on the crystal's structure and ground state.", "The crystal's relaxation began in space group P-1 with 12 atoms in the primitive cell, and ended within 0.03 Å of the higher symmetry of space group C2/m."]}, "run_times": {"this_property": ["Our DFT code, r²SCAN+rVV10 single point with Bader charges (12 atoms, 100 k-points): 25 s on 16 vCPUs (Intel Xeon)."]}}